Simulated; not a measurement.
{"formula": "K4CaU3S12", "space_group": "Im-3m", "property": "refractive index and optical absorption", "method": {"name": "r²SCAN with spin–orbit coupling, by independent particles, with the shift that would give HSE06's gap without the coupling, and without excitons, local fields or phonons", "program": "dft", "known_error": "In our tests it missed 15 measured gaps of compounds of Tl, Pb or Bi by 0.4 eV on average, mostly too low, and eight refractive indices were 4% too high."}, "notes": ["Each transition is smeared by 0.1 eV, which limits how well an onset is placed.", "The remaining notes are on the crystal's structure and ground state.", "The ground state's two gaps alone don't show whether spin–orbit coupling has inverted the bands.", "With spin–orbit coupling a gap in r²SCAN+rVV10 is usually too narrow, unless the bands are inverted, so it needn't be nearer the real one than the gap without."], "caution": "Some of these results are doubtful; see the notes after them.", "structure": {"cell": {"a": 10.315}, "sites": [["K", "8c", 0.25, 0.25, 0.25], ["Ca", "2a", 0, 0, 0], ["U", "6b", 0, 0.5, 0.5], ["S", "12d", 0.25, 0, 0.5], ["S", "12e", 0.2639, 0, 0]], "relaxed_in": "r²SCAN+rVV10", "starting_structure": "a calculated one from the Alexandria database"}, "values": {"refractive_index_at_long_wavelengths": 3.05, "electronic_permittivity": 9.28, "refractive_index_at_589_nm": 2.53, "abbe_number": null, "onset_of_direct_absorption_at_1_per_μm_eV": 0.99, "onset_above_band_gap_eV": 0.04, "onset_of_direct_absorption_at_10_per_μm_eV": 1.09, "direct_absorption_at_589_nm_per_μm": 23, "efficiency_of_an_ideal_solar_cell_0.5_μm_thick_by_direct_absorption_percent": 29.6}, "ground_state": {"method": "r²SCAN+rVV10", "program": "dft", "energy_above_hull_meV_per_atom": 94, "magnetic_order": "none"}, "notes_on_the_results": {"notes": ["Every transition is moved up by 0.65 eV, which without the coupling would make the least direct gap 1.29 eV, as in HSE06. The coupling narrows r²SCAN's least direct gap by 0.30 eV, to 0.34 eV, which the shift makes 0.99 eV. It narrows r²SCAN's band gap by 0.31 eV, and the same change turns the 1.26 eV in HSE06 into 0.95 eV. The calculated cell is nearly 4 copies of a smaller one, whose bands it folds together, so the least direct gap here may be an indirect gap of that smaller cell.", "Up to 8 eV, the mean ε₂, smoothed by 0.1 eV, has peaks of 9.0 at 1.2 eV, 5.7 at 4.7 eV and 3.7 at 7.0 eV.", "Light of 589 nm lies above the direct gap, so the index there is the real part of a complex one, which we haven't tested and which can change fast with the wavelength. The index doesn't rise from 656 nm to 486, where it is 2.64 and 2.32, so it has no Abbe number.", "Sunlight (AM1.5G) offers 50.9 mA/cm² above the band gap of 0.95 eV, of which a film 500 nm thick on a mirror, with no reflection at its front, absorbs 48.6. With only the radiative loss of a perfect absorber with that gap, a film's efficiency would be 29.6%. That is as uncertain as the absorption near the edge.", "Without the coupling, by the same functional and shift, absorption would reach 1 per μm at 1.29 eV, which is 0.03 eV above its band gap of 1.26 eV; at 589 nm the absorption would be 34 per μm and the index 2.17; a film's efficiency would be 32.1%.", "With an empty 5f shell, the real absorption can begin far under HSE06's gap. UO₃'s begins about 1 eV under it (Wei et al., Chem. Sci. 16, 6744, 2025), and uranyl salts absorb from 2.5 eV (Skrodzki et al., Sci. Rep. 8, 11629, 2018), though our HSE06 gives UO₂F₂ a gap of 5.0 eV. The shift exceeds the unshifted direct gap with the coupling, so the strength of the absorption near the edge is uncertain. r²SCAN misplaces the f levels of uranium, so the transitions from or to them are unreliable.", "HSE06's own gap with the coupling is 0.82 eV, where this spectrum takes 0.95.", "The remaining notes are on the crystal's structure and ground state.", "At its size, the gap in r²SCAN+rVV10 is typically 20 to 40% too narrow, by our tests, and can be under half the real one."]}, "run_times": {"this_property": ["r²SCAN single point, 2 runs (20 atoms): 16 s (3×3×3 k-mesh) and 28 s (5×5×5 k-mesh) on 4 vCPUs (Intel Xeon).", "r²SCAN single point with band energies (20 atoms, 4×4×4 k-mesh, bands at 20 k-points): 18 s on 16 vCPUs (Intel Xeon).", "r²SCAN single point with band energies (20 atoms, 4×4×4 k-mesh, bands at 4 k-points): 29 s on 4 vCPUs (Intel Xeon).", "HSE06 single point with band energies (20 atoms, 3×3×3 k-mesh, bands at 3 k-points): 2.4 min on 16 vCPUs (Intel Xeon).", "r²SCAN+SOC single point with band energies (20 atoms, 3×3×3 k-mesh, with a search for the band edges over many further k-points): 18 s on 16 vCPUs (Intel Xeon).", "r²SCAN+SOC ground state and band symmetries (20 atoms, 4×4×4 k-mesh): 2.3 min on 16 vCPUs (Intel Xeon).", "r²SCAN+SOC single point with independent-particle optics (20 atoms, 4×4×4 k-mesh, 16×16×16 k-mesh for the optics, 278 empty bands): 76 min on 32 vCPUs (Intel Xeon).", "r²SCAN single point with independent-particle optics (20 atoms, 4×4×4 k-mesh, 16×16×16 k-mesh for the optics, 219 bands): 2.1 min on 16 vCPUs (Intel Xeon).", "r²SCAN single point with independent-particle optics (20 atoms, 4×4×4 k-mesh, 219 bands, k·p interpolation between the k-points): 1.9 min on 4 vCPUs (Intel Xeon).", "Together these used 43 vCPU-hours."]}}